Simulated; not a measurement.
{"title": "Zn in place of Al, by its depth in AlN(11-20)", "sort": "surface segregation", "process": "epitaxy on AlN from the vapour, or its doping, pretreatment or contamination", "equation": "Zn (deep) + Al (shallow) → Zn (shallow) + Al (deep)", "surface": "AlN(11-20): the unreconstructed a-plane. It is clean.", "series": [{"series": "surface segregation, as the dopant changes (its sublattice: cation sites; crystal: AlN; face: (11-20); cover: none)", "what_changes": "the dopant", "here": "Zn"}, {"series": "surface segregation, as the crystal changes (dopant: Zn; its sublattice: cation sites; face: (11-20); cover: none)", "what_changes": "the crystal", "here": "AlN"}, {"series": "surface segregation, as the face changes (dopant: Zn; its sublattice: cation sites; crystal: AlN; cover: none)", "what_changes": "the face", "here": "(11-20)"}], "method": {"slab": "The slab has 8 atomic layers, and was built at the bulk's r²SCAN+rVV10 lattice constants. Its lowest layer is held, as is the underside's ending of H. The top's reconstruction and cover were chosen, and weren't tested against others. The dopant was relaxed from the lattice's sites. No other form, such as an interstitial, was searched for. For this record DFT relaxed all but the 32 held atoms of the slab's 144 (Al₆₃ZnN₆₄H₁₆), in a periodic cell of 10.75 by 9.95 Å at 90° (1.07 nm²) that is 25 Å high. Any DFT that went into making the slab beforehand, as for its lattice constants, was done in our DFT code, another plane-wave PAW code.", "dft": "Plane-wave PAW DFT in VASP 6.6.1, with a cutoff of 500 eV, a 2×2 mesh of k-points shifted from Γ by 0.5 and 0.5 of a step, Gaussian smearing of 0.02 eV and a dipole correction. The PAW datasets are VASP's Al, H_GW, N_GW_new and Zn_GW, whose projectors are applied in real space on slabs. Structures were converged on r²SCAN+rVV10's own forces, to 0.03 eV/Å unless a doubt says otherwise, by our optimiser, in which a learned potential only chooses the next point. Each energy is then a single point from a fresh start, with its total moment held at a whole number. Where a closed shell on a slab had orbitals that polarise easily, or a narrow gap, a start with opposed moments was tried too, and a triplet if that won, if the gap was narrow or, in r²SCAN+rVV10, if one atom had filled and empty levels close together. A molecule with a small gap was tried at other total moments. Other methods began from r²SCAN+rVV10's moments, and on a slab kept an open shell's total. The lowest state is given, and that search can miss a lower one. The values in HSE06-D3(BJ), rev-vdW-DF2 and RPBE are such single points on r²SCAN+rVV10's structures, and not those methods' own minima or saddles. RPBE has no dispersion term, so can put a state that dispersion binds, as it does a large adsorbed molecule, far too high. Short launches in RPBE start each run, seed its spins, and print the charges of r²SCAN+rVV10's orbitals, which they then hold still. Their energies and forces, of which VASP can warn, aren't used.", "search": "Each slab was relaxed by DFT from the built lattice, with no search for rebuilt forms, so a lower form may exist."}, "known_errors": ["This sort of step missed our check against measurements. Against 6 measured segregation enthalpies on Si(001) and Ge(001), r²SCAN+rVV10 was off by 0.29 eV on average (53% of their mean size), and too low in 4. On the same structures the error was 0.30 eV (53%) in HSE06-D3(BJ), 0.26 eV (47%) in rev-vdW-DF2, 0.28 eV (51%) in RPBE. Of 9 differences over 0.3 eV between those cases, r²SCAN+rVV10 had the right sign in 8, and was off by 0.39 eV (72%) on average. The references are all one laboratory's, from growth that may not have reached equilibrium, and no compound was checked. These checks, and any counts of repeated searches, are from calculations in our DFT code, another code. On our DFT code's structures for 81 cases, VASP's barriers and energies differed from that code's by a mean 0.016 eV in r²SCAN+rVV10 (1.4% of their mean size), by 0.009 eV or less in HSE06-D3(BJ) and RPBE (under 1%), and by 0.031 eV in rev-vdW-DF2 (3%). In the 38 quickest of 64 cases that were repeated whole, r²SCAN+rVV10's values differed by a median 0.013 eV (1%). But three of those searches ended with another path or site, and had values up to fourfold, or 1.5 eV, apart.", "In our DFT code, a finer k-mesh moved barriers and reaction energies by under 0.01 eV on average (under 1%), and by 0.17 eV at most.", "Segregation energies can depend more on the k-mesh than that average, where the dopant gives a carrier. A dopant can also give its carrier to the surface's own states, and its energy then needn't have levelled off by the deep reference's layer. Those tests were in our DFT code.", "Energies are electronic ones, extrapolated to no smearing, with no zero-point, thermal or entropy terms and no spin–orbit coupling. They hold for this slab and coverage, and the slab's size wasn't varied for this case."], "values": [{"quantity": "segregation energy to the top atomic layer", "definition": "The neutral slab's energy with the Zn atom there, less that with it in the fifth atomic layer, so it's negative where the shallower site is favoured. There is one Zn atom to 107 Å² of the face, so neither state is the dilute bulk's.", "eV": {"r²SCAN+rVV10": -1.05, "HSE06-D3(BJ)": -1.27, "rev-vdW-DF2": -0.98, "RPBE": -1.02}, "agreement": "The slab's 3 methods with dispersion agree on the sign, and span 0.29 eV, or 28% of r²SCAN+rVV10's value. RPBE, without dispersion, has the same sign as r²SCAN+rVV10."}, {"quantity": "segregation energy to the second atomic layer", "definition": "As for the value before, at this site.", "eV": {"r²SCAN+rVV10": -0.18, "HSE06-D3(BJ)": -0.35, "rev-vdW-DF2": -0.11, "RPBE": -0.09}, "agreement": "The slab's 3 methods with dispersion agree on the sign, and span 0.24 eV, or 133% of r²SCAN+rVV10's value. RPBE, without dispersion, has the same sign as r²SCAN+rVV10."}, {"quantity": "segregation energy to the third atomic layer", "definition": "As for the value before, at this site.", "eV": {"r²SCAN+rVV10": -0.14, "HSE06-D3(BJ)": -0.16, "rev-vdW-DF2": -0.12, "RPBE": -0.11}, "agreement": "The slab's 3 methods with dispersion agree on the sign, and span 0.04 eV, or 29% of r²SCAN+rVV10's value. RPBE, without dispersion, has the same sign as r²SCAN+rVV10."}, {"quantity": "segregation energy to the fourth atomic layer", "definition": "As for the value before, at this site.", "eV": {"r²SCAN+rVV10": -0.05, "HSE06-D3(BJ)": -0.14, "rev-vdW-DF2": 0.01, "RPBE": 0.08}, "agreement": "The slab's 3 methods with dispersion lie on both sides of zero, and span 0.15 eV. RPBE, without dispersion, has the opposite sign to r²SCAN+rVV10."}], "notes": ["HSE06-D3(BJ)'s values, and any that build on them, are less sure for the state “Zn in the fourth atomic layer” and the state “Zn in the fifth atomic layer”, where r²SCAN+rVV10's gap is under 0.3 eV, since exact exchange on so few k-points can open a false gap.", "HSE06-D3(BJ)'s exact exchange is on VASP's coarser grid (PRECFOCK = Fast). "], "states": {"about": "All of these are r²SCAN+rVV10's, unless a key names another method. An atom's number is its place in the cell, and a bonded neighbour is any atom within about 1.3 times the sum of the covalent radii, which at a saddle can be a mere contact. An atom's moment is that within its Voronoi cell. A slab's gap and edges are those of the whole thin slab at its k-points, surface states and underside included, so they aren't the material's own. Those points omit Γ, so they can overstate even the slab's gap, and serve only to compare states. The dipole is the whole cell's, and is positive where its positive end is on top. Bader's charges are from VASP's smooth valence density, in basins that critic2 found, and in tests lay up to 0.23 e from those of our DFT code (about 6% of Si's, and 10% of H's). ", "each": [{"state": "Zn in the top atomic layer", "formula": "Al₆₃ZnN₆₄H₁₆", "forms_relaxed_by_dft": 1, "bonded_neighbours_Å": {"Zn10": "N7 1.91, N12 1.94, N24 1.96"}, "bader_charges_e": {"Zn10": 1.08}, "moments_muB": {"cell": 1.0, "N12": 0.66}, "gap_eV": {"r²SCAN+rVV10": 0.66, "HSE06-D3(BJ)": 1.41}, "band_edges_from_the_vacuum_eV": {"r²SCAN+rVV10": {"highest_filled": -5.77, "lowest_empty": -5.12}, "HSE06-D3(BJ)": {"highest_filled": -6.18, "lowest_empty": -4.77}}, "dipole_e_Å": 0.76, "positions_Å": "N7 4.33 4.38 18.23; Zn10 6.15 4.93 18.09; N12 6.25 6.87 18.14; N24 7.22 4.38 16.54"}, {"state": "Zn in the second atomic layer", "formula": "Al₆₃ZnN₆₄H₁₆", "forms_relaxed_by_dft": 1, "bonded_neighbours_Å": {"Zn22": "N20 1.98, N4 1.98, N24 2.00, N36 2.05"}, "bader_charges_e": {"Zn22": 1.09}, "moments_muB": {"cell": 1.0, "N4": 0.63, "N36": 0.18}, "gap_eV": {"r²SCAN+rVV10": 0.5, "HSE06-D3(BJ)": 1.29}, "band_edges_from_the_vacuum_eV": {"r²SCAN+rVV10": {"highest_filled": -5.86, "lowest_empty": -5.35}, "HSE06-D3(BJ)": {"highest_filled": -6.26, "lowest_empty": -4.97}}, "dipole_e_Å": 0.87, "positions_Å": "N4 6.18 1.80 18.21; N20 9.06 1.87 16.62; Zn22 7.20 2.53 16.68; N24 7.16 4.53 16.62; N36 6.23 1.88 15.00"}, {"state": "Zn in the third atomic layer", "formula": "Al₆₃ZnN₆₄H₁₆", "forms_relaxed_by_dft": 1, "bonded_neighbours_Å": {"Zn42": "N56 1.97, N39 1.98, N24 2.01, N44 2.13"}, "bader_charges_e": {"Zn42": 1.08}, "moments_muB": {"cell": 1.0, "N44": 0.46}, "gap_eV": {"r²SCAN+rVV10": 0.31, "HSE06-D3(BJ)": 0.94}, "band_edges_from_the_vacuum_eV": {"r²SCAN+rVV10": {"highest_filled": -6.09, "lowest_empty": -5.78}, "HSE06-D3(BJ)": {"highest_filled": -6.58, "lowest_empty": -5.63}}, "dipole_e_Å": 0.76, "positions_Å": "N24 7.22 4.36 16.75; N39 4.36 4.39 15.07; Zn42 6.27 4.90 15.07; N44 6.28 7.03 15.07; N56 7.22 4.39 13.42"}, {"state": "Zn in the fourth atomic layer", "formula": "Al₆₃ZnN₆₄H₁₆", "forms_relaxed_by_dft": 1, "bonded_neighbours_Å": {"Zn54": "N52 1.97, N68 1.98, N56 1.99, N36 2.10"}, "bader_charges_e": {"Zn54": 1.08}, "moments_muB": {"cell": 1.0, "N36": 0.4, "N4": 0.27}, "gap_eV": {"r²SCAN+rVV10": 0.28, "HSE06-D3(BJ)": 0.85}, "band_edges_from_the_vacuum_eV": {"r²SCAN+rVV10": {"highest_filled": -5.79, "lowest_empty": -5.51}, "HSE06-D3(BJ)": {"highest_filled": -6.13, "lowest_empty": -5.28}}, "dipole_e_Å": 0.92, "positions_Å": "N36 6.22 1.88 15.20; N52 9.07 1.88 13.51; Zn54 7.21 2.54 13.46; N56 7.16 4.53 13.51; N68 6.22 1.87 11.89"}, {"state": "Zn in the fifth atomic layer", "formula": "Al₆₃ZnN₆₄H₁₆", "forms_relaxed_by_dft": 1, "bonded_neighbours_Å": {"Zn74": "N71 1.98, N56 1.98, N88 1.98, N76 2.10"}, "bader_charges_e": {"Zn74": 1.09}, "moments_muB": {"cell": 1.0, "N76": 0.44}, "gap_eV": {"r²SCAN+rVV10": 0.26, "HSE06-D3(BJ)": 0.87}, "band_edges_from_the_vacuum_eV": {"r²SCAN+rVV10": {"highest_filled": -6.1, "lowest_empty": -5.84}, "HSE06-D3(BJ)": {"highest_filled": -6.56, "lowest_empty": -5.69}}, "dipole_e_Å": 0.74, "positions_Å": "N56 7.22 4.38 13.61; N71 4.36 4.38 11.97; Zn74 6.26 4.92 11.96; N76 6.28 7.02 11.96; N88 7.21 4.39 10.30"}]}, "run_times": ["r²SCAN+rVV10 relaxation in VASP, with the learned potential PET-MAD choosing the steps, 8 runs (144 atoms): 1,262 to 13,902 s each on 32 vCPUs (AMD EPYC, Intel Xeon).", "r²SCAN+rVV10 single point in VASP, after a rough start in RPBE, 5 runs (144 atoms): 1,632 to 2,904 s each on 32 vCPUs (AMD EPYC, Intel Xeon).", "rev-vdW-DF2 single point in VASP, after a rough start in RPBE, 5 runs (144 atoms): 578 to 1,501 s each on 32 vCPUs (AMD EPYC, Intel Xeon).", "RPBE single point in VASP, after a rough start in RPBE, 5 runs (144 atoms): 518 to 967 s each on 32 vCPUs (AMD EPYC).", "HSE06-D3(BJ) single point in VASP, after a rough start in RPBE, 5 runs (144 atoms): 7,839 to 21,966 s each on 32 vCPUs (AMD EPYC, Intel Xeon)."]}